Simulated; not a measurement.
{"material": "amorphous As₂₂Te₄₉S₂₉", "nominal_atomic_percent": {"As": 22.0, "S": 29.0, "Te": 49.0}, "how_its_cells_were_made": "A learned potential (a NEP) cooled 6 melts of about 100 atoms (starting temperature 1200 K) at 0.7 K/ps, under 0.3 GPa, and another, PET-MAD, annealed them. VASP, in r²SCAN+rVV10 without spin, then relaxed each glass's atoms and volume at 0 K. The melts were cooled under a load, which was chosen to bring six trial glasses near their measured densities. So fast a quench leaves more disorder than a real glass has, and the composition may really crystallise or unmix.", "cells": 6, "density": {"method": "The volume that VASP's r²SCAN+rVV10 gave after the learned potential's quench.", "known_error": "It was about 4% under the measured density in 32 chalcogenide glasses and films.", "g_per_cm3": 4.69}, "thermal_conductivity": {"method": "Calculated by the harmonic theory of Allen and Feldman, in r²SCAN+rVV10 without spin, by our plane-wave PAW DFT code. That relaxed each cell's atoms again at its volume, to 0.003 eV/Å, and found its force constants by perturbation theory, at 300 eV and Γ. They were interpolated to 4×4×4 wavevectors, with the long-ranged forces of the Born charges. Those forces are left out in cells 2, 4 and 6, where the filled and empty levels at that k-point, which may be a defect's, lie within 0.5 eV, and the levels there are smeared by 0.05 eV. A mode's diffusivity sums its couplings to the others by the heat flux, and we gave that sum's delta function a Gaussian's standard deviation of 0.36 to 0.37 meV, which is four spacings of the lower half of the modes. The modes have Bose–Einstein statistics, and the structure is frozen at every temperature. Anharmonicity, the long free paths of sound waves, any electrons' heat and a film's interfaces are left out.", "known_error": "It usually reads low, and it failed its check on changes. For about 35 chalcogenide glasses and films at room temperature, it gave a median of about 0.75 of the measured value, and 0.6 to 1.15 for eight in ten. Most bulk selenides read about 0.7, as did Ge₂Sb₂Te₅, the best-measured film, while one laboratory's films and two Te-rich glasses mostly read high. It followed the changes among bulk Ge–Ga–Se glasses, but among like tellurides it did worse than assuming none. Other temperatures are unchecked, and many such glasses soften or crystallise below 600 K.", "numerical_tests": "In tests on about ten chalcogenide cells, another k-point moved the value at 300 K by up to 4%, and the recommended 500 eV by about 1% at most. Leaving out the Born charges' forces lowered it by 2 to 6%. VASP's force constants, with our own sum, gave 7% more in one cell. Twice the atoms moved GeSe₂'s by −1 ± 3%.", "at_300_k_w_per_m_k": 0.14, "its_standard_error_over_the_cells": 0.003, "by_cell_at_300_k_w_per_m_k": {"1": 0.135, "2": 0.143, "3": 0.139, "4": 0.152, "5": 0.134, "6": 0.138}, "thermal_diffusivity_at_300_k_mm2_per_s": 0.112, "by_temperature_w_per_m_k": {"100 K": 0.129, "150 K": 0.135, "200 K": 0.138, "250 K": 0.139, "300 K": 0.14, "400 K": 0.141, "500 K": 0.141, "600 K": 0.142}}, "minimum_thermal_conductivity": {"method": "Cahill and Pohl's formula, for comparison, with the speeds of sound from Voigt's averages of VASP's r²SCAN+rVV10 elastic constants. For those a learned potential proposed how the ions follow a strain.", "known_error": "It reads high. For about 35 chalcogenides, the value at 300 K was a median 1.3 times the measured one, and 1.1 to 2.1 for eight in ten. Such cells' Young's moduli average about 14% under the measured ones, so the speeds are probably a little low.", "longitudinal_and_transverse_speeds_km_per_s": [2.27, 1.23], "at_300_k_w_per_m_k": 0.26, "at_high_temperature_w_per_m_k": 0.26}, "thermodynamics": {"method": "Our harmonic sums over the same r²SCAN+rVV10 modes of our DFT code, at constant volume.", "known_error": "They weren't checked against measurements. They leave out anharmonicity, expansion, the glass transition and the configurational entropy.", "heat_capacity_j_per_g_k": {"100 K": 0.202, "150 K": 0.235, "200 K": 0.252, "250 K": 0.262, "300 K": 0.268, "400 K": 0.274, "500 K": 0.277, "600 K": 0.278}, "vibrational_entropy_at_300_k_j_per_k_and_mole_of_atoms": 43.4, "zero_point_energy_mev_per_atom": 25.9}, "vibrations": {"method": "Our sums over the same harmonic r²SCAN+rVV10 modes and Allen–Feldman diffusivities of our DFT code, with the cells pooled. A participation ratio is 1 where all atoms share a mode's energy equally.", "known_error": "They weren't checked against measurements. In four cells of various glasses, VASP's wavenumbers agreed within about 5 cm⁻¹ (root mean square). So small a cell describes the lowest band poorly, and overstates a localised mode's participation ratio.", "columns": ["per cent of the modes", "their mean diffusivity in mm²/s", "per cent of the conductivity at 300 K", "their mean participation ratio at Γ", "per cent of the infrared intensity at Γ, by the Born charges of cells 1, 3 and 5"], "by_wavenumber_per_cm": {"0 to 50": [20.0, 0.275, 51.9, 0.4, 3.6], "50 to 100": [27.0, 0.134, 33.8, 0.37, 11.5], "100 to 150": [16.3, 0.051, 7.7, 0.22, 12.7], "150 to 200": [15.8, 0.028, 4.0, 0.14, 11.0], "200 to 250": [3.1, 0.012, 0.3, 0.05, 5.4], "250 to 300": [4.0, 0.022, 0.7, 0.07, 23.8], "300 to 350": [8.4, 0.017, 1.1, 0.08, 22.0], "350 to 400": [5.1, 0.012, 0.5, 0.07, 8.5], "400 to 450": [0.1, 0.002, 0.0, 0.02, 1.3], "450 to 500": [0.1, 0.0, 0.0, 0.02, 0.1]}}, "dielectric_response": {"method": "Perturbation theory in r²SCAN+rVV10 by our DFT code, on one shifted k-point, with the ions' part from the harmonic modes at Γ. One soft mode can dominate that part in a cell, so these are medians over cells 1, 3 and 5.", "known_error": "These weren't checked against measurements, and defect levels in a quenched cell's gap can inflate them. In 99 chalcogenide cells the electronic constant was a median 6% above that of a method in VASP, and the static one 9%. In cells 1, 3 and 5, the program warned that the k-points may be too few for this response.", "electronic_dielectric_constant": 12.2, "static_dielectric_constant": 23.8, "mean_born_charges_e": {"As": 2.3, "S": -1.73, "Te": 0.02}}, "run_times": ["r²SCAN+rVV10 relaxation, perturbation theory with a field and Allen–Feldman sums in our DFT code, 3 runs (100 atoms): 614 to 1,288 s each on 16 vCPUs (AMD EPYC, Intel Xeon).", "r²SCAN+rVV10 relaxation, perturbation theory and Allen–Feldman sums in our DFT code, 3 runs (100 atoms): 946 to 1,001 s each on 16 vCPUs (AMD EPYC)."]}